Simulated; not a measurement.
{"formula": "Cu2CdIn2Se5", "space_group": "Cm", "property": "surface energy and work function", "of": {"face": "(0 0 1)", "terminations": ["half a plane of Cu, with Se at 0.76 Å beneath it as cut", "half a plane of Cu, with Se at 0.34 Å beneath it as cut"]}, "method": {"name": "r²SCAN+rVV10 on a slab", "program": "dft", "known_error": "In our r²SCAN tests, work functions were 0.2 eV too low on average and up to 0.7 (37 faces of 16 crystals), and five elements' mean surface energies within 21% of measurement; compounds' are untested."}, "notes": ["The surface stress is rough: in our test on one face of a metal, it went from 0.8 to 1.9 N/m with the mesh and the thickness.", "The cut leaves half of one plane on each side, and a face that ends in a whole plane can have very different values.", "The cut breaks 6.7 Cu–Se (2.40 to 2.44 Å) and 4.5 Cd–Se (2.64 Å) bonds per nm², for the two new faces together.", "The slab's two sides differ, so its energy and stress are their means, and any pair of numbers is in the order of the terminations.", "The slab is bare and stoichiometric. A learned potential (PET-OMat) chose its cut and starting positions, from which r²SCAN+rVV10 relaxed it, with its middle held. A reconstruction may have been missed, and no other thickness was tried.", "The remaining notes are on the crystal's structure and ground state.", "r²SCAN+rVV10 puts Cu's and Ag's filled d levels too high, so such a compound's gap is typically 0.6 to 1.1 eV too narrow, and can close."], "caution": "Some of these results are doubtful; see the notes after them.", "structure": {"cell": {"a": 21.541, "b": 4.139, "c": 5.826, "beta": 105.61}, "sites": [["Cu", "2a", 0, 0, 0], ["Cu", "2a", 0.1914, 0, 0.1984], ["Cd", "2a", 0.4007, 0, 0.417], ["In", "2a", 0.5951, 0, 0.6087], ["In", "2a", 0.7939, 0, 0.8169], ["Se", "2a", 0.0953, 0, 0.3332], ["Se", "2a", 0.288, 0, 0.5324], ["Se", "2a", 0.4988, 0, 0.7927], ["Se", "2a", 0.6948, 0, 0.9895], ["Se", "2a", 0.9031, 0, 0.1385]], "relaxed_in": "r²SCAN+rVV10", "starting_structure": "a calculated one, made by putting other elements into a structure from the Materials Project or the Crystallography Open Database and relaxing it with the learned potential PET-OMat", "slab": {"atoms": 60, "thickness_A": 16.8, "surface_cell": {"a": 8.28, "b": 10.97, "gamma": 79.1}}}, "values": {"mean_surface_energy_J_per_m2": 0.64, "work_function_eV": [4.97, 4.86], "mean_tensile_surface_stress_averaged_over_directions_N_per_m": 0.4, "outer_atoms_move_out_from_slab_middle_A": [{"Cu": -1.21}, {"Cu": -1.08}]}, "ground_state": {"method": "r²SCAN+rVV10", "program": "dft", "energy_above_hull_meV_per_atom": 11, "magnetic_order": "none"}, "notes_on_the_results": {"notes": ["Relaxing forms new Cd–Cd bonds of 2.66 Å.", "It moves Cu atoms by up to 1.3 Å, so the values are of a face that has rearranged, and may no longer end as it was cut.", "Another cut of this face gives 0.72 J/m², as the mean of its two sides."]}, "run_times": {"this_property": ["The learned potential PET-OMat, first guess at the structure, which DFT may not use (10 atoms): 9 s on 4 vCPUs (AMD EPYC).", "The learned potential PET-OMat, screening and relaxations of candidate slabs, 3 runs (at most 112 atoms): from 55 s (1 face) to 3.3 min (14 faces) on 16 vCPUs, summing to 5.4 min.", "r²SCAN+rVV10 relaxation in a fixed cell, 5 runs (cell with vacuum): from 53 s (20 atoms, 63 k-points, 4 steps) to 7.6 min (60 atoms, 20 k-points, 8 steps) on 16 vCPUs (AMD EPYC), summing to 19 min.", "r²SCAN+rVV10 single point, 8 runs: from 75 s (20 atoms, 140 k-points, cell with vacuum) to 4.0 min (60 atoms, 35 k-points, cell with vacuum) on 16 vCPUs (AMD EPYC), summing to 19 min.", "r²SCAN+rVV10 single point with band energies (50 atoms, 30 k-points, bands at 14 k-points, cell with vacuum): 3.5 min on 16 vCPUs (AMD EPYC).", "Together these used 13 vCPU-hours.", "These runs were for 5 cuts of its faces together."]}}